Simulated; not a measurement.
{"formula": "ZnGa4", "space_group": "P4/mmm", "property": "electric field gradients and quadrupole couplings", "method": {"name": "r²SCAN", "program": "dft", "known_error": "In our tests on 74 crystals, 83 quadrupole couplings of various elements lay typically 10% from the measured ones, and within 25% four times in five, though small ones can be far off."}, "notes": ["The gradients are for atoms at rest. Vzz is the tensor's principal value of largest size. A coupling is the size of eQVzz/h, for the isotope's tabulated quadrupole moment Q (Stone, IAEA, INDC(NDS)-0833, 2021)."], "caution": "Some of these results are doubtful; see the notes after them.", "structure": {"cell": {"a": 5.883, "c": 2.673}, "sites": [["Zn", "1a", 0, 0, 0], ["Ga", "4k", 0.2778, 0.2778, 0.5]], "relaxed_in": "r²SCAN", "starting_structure": "a calculated one from the Alexandria database"}, "values": {"sites": {"Zn": {"Vzz_1e21_V_per_m2": 0.43, "asymmetry": 0.0, "isotope": "67Zn", "quadrupole_coupling_size_MHz": 1.26, "highest_NQR_line_MHz": 0.379}, "Ga": {"Vzz_1e21_V_per_m2": 2.16, "asymmetry": 0.06, "Vzz_axis": "at right angles to c", "isotope": "69Ga", "quadrupole_coupling_size_MHz": 8.91, "highest_NQR_line_MHz": 4.46}}}, "ground_state": {"method": "r²SCAN", "program": "dft", "energy_above_hull_meV_per_atom": 98, "magnetic_order": "none"}, "notes_on_the_results": {"notes": ["Among the atoms of Ga, Vzz lies along 2 different directions.", "By Löwdin's projections, Ga's p orbital along the axis of Vzz holds 0.62 electrons, and the two across it 0.73 each on average. These counts move charge from anions to cations, so they compare only between sites with like neighbours, and to about 0.03 electron. In our tests an imbalance of under 0.2 electron followed the gradient poorly.", "At Zn, a coarser mesh of k-points may change the gradient by up to a quarter, or by 0.04 × 10²¹ V/m² where it is small.", "The remaining notes are on the crystal's structure and ground state.", "The crystal's relaxation moved far from the starting structure.", "The crystal's relaxation began in space group P4/mcc with 10 atoms in the primitive cell, and ended within 0.03 Å of the higher symmetry of space group P4/mmm."]}, "run_times": {"this_property": ["r²SCAN single point with electric field gradients, 2 runs (5 atoms): 13 s (2,106 k-points) and 28 s (4,320 k-points) on 4 vCPUs (AMD EPYC).", "r²SCAN single point (5 atoms, 900 k-points): 13 s on 4 vCPUs (AMD EPYC).", "Together these used 3.6 vCPU-minutes."]}}